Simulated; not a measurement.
{"film": "amorphous In–Ga–Zn oxide (In:Ga:Zn = 2:1:3)", "defect": "one N in place of an O", "method": "Plane-wave PAW DFT in our DFT code, at the one k-point (¼, ¼, ¼) and at the film's own fixed lattice. r²SCAN found the structures, with the middle of a smooth cutoff at 330 eV in the searches and then at 540 eV. HSE06, DD-PBE0 and HISS are single points at those structures, at 510 eV. DD-PBE0 has 1/ε∞ = 0.26 of exact exchange, by the film's calculated ε∞, and HISS is a double range-separated hybrid. An even number of electrons was relaxed without spin, and then tested for a lower magnetic state in r²SCAN, but not in the hybrids. \"HSE06, relaxed\" is no single point, but has each structure converged again in HSE06. At each charge DFT relaxed starting structures about the site. Where a first round of those gave a form of the wanted sort, with an even number of electrons, a learned potential proposed more. The lowest form of that sort was taken, which needn't be the lowest in the cell. Where hops were searched, it then settled, step by step, into any lower minimum that it reaches with its charge kept, either over less than 0.2 eV or, if that minimum is no hop away, by a way no higher than its lowest hop. The film wasn't annealed about it. At −1 it's the ion N³⁻ at the chosen O's site, or within 2.5 Å of it. At 0 that N has one hole, and at +1 it's bonded to a neighbouring O, wherever the two then lie. A lone N with two holes, or one that is bonded to several O, wasn't searched. A single hole counts as trapped if two atoms have at least 0.45 of its spin in r²SCAN, by Hirshfeld's moments. r²SCAN tends to spread a hole, and to distort the film too little about it. It may find none where a hybrid would, and the hybrids' single points may bind one too weakly. That, or a missed form, would make the correlation energy U too low. A formation energy has the Fermi level at the same method's conduction edge, counts N from ½N₂ and O from ½O₂ at rest, and has Kumagai and Oba's correction for a charge's images. A level (q/q′) is the Fermi level at which those charges' lowest forms tie. Unless they say otherwise, levels are counted from the same method's conduction edge in the perfect cell, with its atoms at rest, so a positive one is in the band. The valence edge is that cell's highest filled level, and a level under it means that the holes would rather be in the band. Two charges' forms may lie at different places, and what is calculated from both then includes the energy of that move. A site that has no such form, as one that traps nothing, has no value. Two sites that lead to one form count once. Each quantity is over the sites that have it in all the methods shown, if there are at least four, and a method that lacks over a fifth of its sites isn't shown. Any groups are by the metals about the defect's anion, or for a level or a filling about the O that was taken out.", "film's_making": "The film is modelled by 7 cubic, periodic and stoichiometric cells of 162 atoms, with no surface and no hydrogen of their own. A learned potential cooled each from a melt, at 10 K/ps from 1,900 to 700 K, at no pressure. 3 more of this film's cells were dropped for beginning to crystallise. r²SCAN relaxed the cells to zero pressure, though a cube keeps a shear stress of about 1 GPa, and aged them: it put a vacancy (neutral, and +2) or a proton at each O, or a hydride beside each metal atom, relaxed, undid that and relaxed again, and kept any form that was over 0.04 eV lower with no O–O or metal–metal bond. A wider search can still find lower ones. A sputtered or ALD film isn't made so, and its structure may differ.", "known_errors": {"levels": "At 30 sites of ten such defects in three compositions, r²SCAN's search was repeated with up to twice the starts and other random shakes. Of their 55 forms, 51 kept their energy within 0.05 eV. The other four differed by 0.3 to 0.5 eV (20 to 35% of r²SCAN's mean gap), two each way, so a search can miss a lower form. In cells four times as large, relaxed again in r²SCAN at the lower cutoff and with no new search, 55 formation energies moved by 0.13 eV, and 39 levels by 0.12 (root mean squares; both about 9% of that gap). Those of charged added O, of two holes and of two trapped electrons moved by up to 0.5. At the same structures, 16 r²SCAN levels differed in VASP by 0.04 eV, and 47 formation energies by 0.08 (root mean squares; 3 and 6% of that gap). From each method's conduction edge, 27 two-electron levels of added O, and of N, F or Cl in an O's place, lay on average 0.60 eV higher in r²SCAN than in the RPA with G₀W₀'s edge, and 0.42 higher in HSE06 (20 and 14% of G₀W₀'s gap). DD-PBE0's and HISS's differed from the RPA's by 2 and 4% of it (root mean squares)."}, "lab_check": {"levels": "No energy or level of this defect in an amorphous film was compared with a measurement, so those and their trends with composition are unchecked. In crystals, the enthalpies of making Zn₃N₂, GaN and InN from their metals' oxides and N₂, with O₂ given off, were compared with measured ones, at 298 K and with r²SCAN's harmonic modes. HSE06's were 8% too low (0.39 eV for each N; a root mean square), which misses our bar of 0.2 eV, DD-PBE0's 8%, r²SCAN's 6% and HISS's 3%. HSE06's changes between metals were off by 22% of the measured changes, within our bar of 50%. In crystalline ZnO, the (0/−1) level's depth under the conduction edge was compared with a measured optical threshold. HSE06's was 45% too shallow (0.95 eV), which misses our bar of 0.3 eV, r²SCAN's 72%, DD-PBE0's 30% and HISS's 27%, though a threshold can overstate a level's depth. There HSE06 puts most of the neutral form's hole on N, as is observed. The level's change between oxides is unchecked. HSE06's gap of amorphous InGaZnO₄ is 21% under measured ones, and DD-PBE0's and HISS's are 8 to 9% over."}, "density_g/cm³": 6.06, "sites": "14 in 7 cells, each an O that was chosen at random, apart from its cell's others", "of_which_are_in_a_lower_form_of_their_cell,_to_which_the_defect_led,_and_needn't_be_typical": 2, "mean_gap_eV": {"r²SCAN": 1.1, "HSE06": 2.2, "DD-PBE0": 2.99, "HISS": 3.11, "HSE06, relaxed": 2.26}, "sites_with_a_form_from_r²SCAN's_search,_by_charge": {"+1": 14, "0": 14, "−1": 14}, "sites_with_both_even_charges,_by_the_stablest_at_the_conduction_edge": {"r²SCAN": {"−1": 11, "0": 2, "+1": 1}, "HSE06": {"−1": 12, "0": 1, "+1": 1}, "DD-PBE0": {"−1": 14}, "HISS": {"−1": 14}, "HSE06, relaxed": {"−1": 13, "0": 1}}, "the level (+1/−1) from the conduction edge, in eV": {"sites": 14, "mean": {"r²SCAN": -0.41, "HSE06": -0.58, "DD-PBE0": -0.92, "HISS": -0.97, "HSE06, relaxed": -0.61}, "standard_deviation": {"r²SCAN": 0.32, "HSE06": 0.33, "DD-PBE0": 0.33, "HISS": 0.36, "HSE06, relaxed": 0.32}, "least": {"r²SCAN": -1.04, "HSE06": -1.22, "DD-PBE0": -1.56, "HISS": -1.67, "HSE06, relaxed": -1.24}, "most": {"r²SCAN": 0.2, "HSE06": 0.02, "DD-PBE0": -0.33, "HISS": -0.37, "HSE06, relaxed": -0.02}}, "the level (+1/0) from the conduction edge, in eV": {"sites": 12, "mean": {"r²SCAN": -0.53, "HSE06": -0.54, "DD-PBE0": -0.89, "HISS": -1.08, "HSE06, relaxed": -0.57}, "standard_deviation": {"r²SCAN": 0.36, "HSE06": 0.34, "DD-PBE0": 0.33, "HISS": 0.34, "HSE06, relaxed": 0.34}, "least": {"r²SCAN": -0.97, "HSE06": -0.93, "DD-PBE0": -1.28, "HISS": -1.53, "HSE06, relaxed": -1.01}, "most": {"r²SCAN": 0.22, "HSE06": 0.18, "DD-PBE0": -0.18, "HISS": -0.36, "HSE06, relaxed": 0.13}}, "the level (0/−1) from the conduction edge, in eV": {"sites": 12, "mean": {"r²SCAN": -0.27, "HSE06": -0.6, "DD-PBE0": -0.94, "HISS": -0.86, "HSE06, relaxed": -0.63}, "standard_deviation": {"r²SCAN": 0.38, "HSE06": 0.43, "DD-PBE0": 0.43, "HISS": 0.5, "HSE06, relaxed": 0.42}, "least": {"r²SCAN": -1.11, "HSE06": -1.51, "DD-PBE0": -1.86, "HISS": -1.85, "HSE06, relaxed": -1.53}, "most": {"r²SCAN": 0.28, "HSE06": 0.05, "DD-PBE0": -0.27, "HISS": -0.1, "HSE06, relaxed": 0.01}}, "the level (+1/−1) over the valence edge, in eV": {"sites": 14, "mean": {"r²SCAN": 0.69, "HSE06": 1.63, "DD-PBE0": 2.07, "HISS": 2.14, "HSE06, relaxed": 1.65}, "standard_deviation": {"r²SCAN": 0.31, "HSE06": 0.3, "DD-PBE0": 0.3, "HISS": 0.34, "HSE06, relaxed": 0.3}, "least": {"r²SCAN": 0.1, "HSE06": 1.03, "DD-PBE0": 1.47, "HISS": 1.48, "HSE06, relaxed": 1.06}, "most": {"r²SCAN": 1.39, "HSE06": 2.27, "DD-PBE0": 2.72, "HISS": 2.83, "HSE06, relaxed": 2.29}}, "the level (+1/0) over the valence edge, in eV": {"sites": 12, "mean": {"r²SCAN": 0.55, "HSE06": 1.65, "DD-PBE0": 2.08, "HISS": 2.01, "HSE06, relaxed": 1.67}, "standard_deviation": {"r²SCAN": 0.35, "HSE06": 0.31, "DD-PBE0": 0.31, "HISS": 0.33, "HSE06, relaxed": 0.31}, "least": {"r²SCAN": 0.14, "HSE06": 1.32, "DD-PBE0": 1.75, "HISS": 1.62, "HSE06, relaxed": 1.32}, "most": {"r²SCAN": 1.41, "HSE06": 2.44, "DD-PBE0": 2.87, "HISS": 2.84, "HSE06, relaxed": 2.44}}, "the level (0/−1) over the valence edge, in eV": {"sites": 12, "mean": {"r²SCAN": 0.81, "HSE06": 1.58, "DD-PBE0": 2.04, "HISS": 2.23, "HSE06, relaxed": 1.61}, "standard_deviation": {"r²SCAN": 0.37, "HSE06": 0.4, "DD-PBE0": 0.41, "HISS": 0.48, "HSE06, relaxed": 0.4}, "least": {"r²SCAN": 0.03, "HSE06": 0.73, "DD-PBE0": 1.17, "HISS": 1.3, "HSE06, relaxed": 0.77}, "most": {"r²SCAN": 1.36, "HSE06": 2.11, "DD-PBE0": 2.57, "HISS": 2.83, "HSE06, relaxed": 2.15}}, "the correlation energy U, which is the second electron's level less the first's, in eV": {"sites": 12, "mean": {"r²SCAN": 0.25, "HSE06": -0.07, "DD-PBE0": -0.04, "HISS": 0.22, "HSE06, relaxed": -0.06}, "standard_deviation": {"r²SCAN": 0.28, "HSE06": 0.32, "DD-PBE0": 0.33, "HISS": 0.38, "HSE06, relaxed": 0.31}, "least": {"r²SCAN": -0.2, "HSE06": -0.59, "DD-PBE0": -0.59, "HISS": -0.37, "HSE06, relaxed": -0.58}, "most": {"r²SCAN": 0.68, "HSE06": 0.47, "DD-PBE0": 0.51, "HISS": 0.88, "HSE06, relaxed": 0.44}}, "the formation energy at charge +1, in eV": {"sites": 14, "mean": {"r²SCAN": 5.11, "HSE06": 5.23, "DD-PBE0": 5.59, "HISS": 5.86, "HSE06, relaxed": 5.25}, "standard_deviation": {"r²SCAN": 0.49, "HSE06": 0.51, "DD-PBE0": 0.51, "HISS": 0.55, "HSE06, relaxed": 0.51}, "least": {"r²SCAN": 4.15, "HSE06": 4.3, "DD-PBE0": 4.67, "HISS": 4.93, "HSE06, relaxed": 4.34}, "most": {"r²SCAN": 5.81, "HSE06": 5.96, "DD-PBE0": 6.33, "HISS": 6.69, "HSE06, relaxed": 5.99}}, "the formation energy at charge 0, in eV": {"sites": 12, "mean": {"r²SCAN": 4.6, "HSE06": 4.72, "DD-PBE0": 4.73, "HISS": 4.82, "HSE06, relaxed": 4.71}, "standard_deviation": {"r²SCAN": 0.17, "HSE06": 0.2, "DD-PBE0": 0.21, "HISS": 0.24, "HSE06, relaxed": 0.2}, "least": {"r²SCAN": 4.29, "HSE06": 4.41, "DD-PBE0": 4.41, "HISS": 4.46, "HSE06, relaxed": 4.4}, "most": {"r²SCAN": 4.84, "HSE06": 5.03, "DD-PBE0": 5.05, "HISS": 5.21, "HSE06, relaxed": 4.99}}, "the formation energy at charge −1, in eV": {"sites": 14, "mean": {"r²SCAN": 4.29, "HSE06": 4.07, "DD-PBE0": 3.75, "HISS": 3.92, "HSE06, relaxed": 4.03}, "standard_deviation": {"r²SCAN": 0.32, "HSE06": 0.32, "DD-PBE0": 0.32, "HISS": 0.35, "HSE06, relaxed": 0.32}, "least": {"r²SCAN": 3.54, "HSE06": 3.35, "DD-PBE0": 3.03, "HISS": 3.16, "HSE06, relaxed": 3.31}, "most": {"r²SCAN": 4.87, "HSE06": 4.67, "DD-PBE0": 4.36, "HISS": 4.58, "HSE06, relaxed": 4.63}, "HSE06's_mean_by_the_metals": {"In2Zn2": "4.04 at 4 sites", "In3Zn": "4.38 at 3 sites"}}, "the energy of filling the same site's vacancy from ½N₂, from charge 0 to −1, with electrons at the conduction edge, in eV": {"sites": 11, "mean": {"r²SCAN": 0.85, "HSE06": 0.84, "DD-PBE0": 0.48, "HISS": 0.21, "HSE06, relaxed": 0.81}, "standard_deviation": {"r²SCAN": 0.45, "HSE06": 0.46, "DD-PBE0": 0.47, "HISS": 0.51, "HSE06, relaxed": 0.45}, "least": {"r²SCAN": 0.14, "HSE06": 0.13, "DD-PBE0": -0.25, "HISS": -0.57, "HSE06, relaxed": 0.19}, "most": {"r²SCAN": 1.51, "HSE06": 1.5, "DD-PBE0": 1.13, "HISS": 0.93, "HSE06, relaxed": 1.46}, "note": "Those that have it needn't be typical."}, "the energy of filling the same site's vacancy from ½N₂, from charge +2 to −1, with electrons at the conduction edge, in eV": {"sites": 10, "mean": {"r²SCAN": 1.49, "HSE06": 1.1, "DD-PBE0": 0.07, "HISS": -0.12, "HSE06, relaxed": 1.0}, "standard_deviation": {"r²SCAN": 0.63, "HSE06": 0.69, "DD-PBE0": 0.69, "HISS": 0.75, "HSE06, relaxed": 0.69}, "least": {"r²SCAN": 0.02, "HSE06": -0.49, "DD-PBE0": -1.53, "HISS": -1.8, "HSE06, relaxed": -0.57}, "most": {"r²SCAN": 2.23, "HSE06": 1.84, "DD-PBE0": 0.81, "HISS": 0.64, "HSE06, relaxed": 1.76}, "note": "Those that have it needn't be typical."}}